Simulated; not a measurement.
{"formula": "ZrMn2Ga5", "space_group": "I4/mmm", "property": "optical response and colour of a metal", "method": {"name": "r²SCAN", "program": "dft", "known_error": "In our tests on 21 metals, its reflectance near 633 nm missed the measured one by 4 percentage points in the median, but by 19 to 28 in copper, TiN and AuAl₂, and in an earlier test by 38 in VN."}, "notes": ["The spectrum is that of independent particles, without local fields or spin–orbit coupling. The free electrons' damping isn't calculated, but taken as 0.1 eV. The transitions between bands are smeared by 0.1 eV, and their lifetimes, which would smooth peaks and dips, are left out.", "A reflectance is a flat surface's at normal incidence, and the colour is that of its mirror reflection in daylight. They and ε are means over polarisations. The film is free-standing and has that mean ε, and the sunlight is AM1.5G. The sphere is far smaller than the wavelength, and a value for a range is a mean over photon energy.", "These are the figures of the magnetic order that is given, and can change much with that order. The plasma energy and colour can be far off if the moments are false.", "The lowest plasmon is taken as the first energy at which ε₁ rises through zero with an ε₂ under 2, or under 5 if that zero is sharp. The strongest peak of energy loss can lie far higher. Over 8 eV ε₁ often grazes zero, so the plasmon can be many eV wide, and another zero could have counted. Its energy hasn't been tested against measurement.", "The remaining notes are on the crystal's structure and ground state.", "r²SCAN can give a metal moments that are too large, or that the real one lacks, and can choose the wrong order."], "structure": {"cell": {"a": 3.962, "c": 15.765}, "sites": [["Zr", "2a", 0, 0, 0], ["Mn", "4e", 0, 0, 0.2419], ["Ga", "2b", 0, 0, 0.5], ["Ga", "8g", 0, 0.5, 0.1375]], "relaxed_in": "r²SCAN", "starting_structure": "a guess, made by putting other elements into a known structure and scaling its cell"}, "values": {"unscreened_plasma_energy_of_free_electrons_eV": 3.75, "least_unscreened_plasma_energy_over_polarisations_eV": 2.84, "polarisation_of_plasmon_and_onset": "across c", "lowest_plasmon_eV": 15.28, "interband_onset_eV": null, "reflectance_percent": {"450 nm": 54, "550 nm": 57, "633 nm": 57, "650 nm": 57}, "permittivity_at_633_nm": {"ε1": 4.9, "ε2": 29}, "interband_ε2": {"0.5 eV": 47, "0.75 eV": 36, "1 eV": 34, "1.25 eV": 30, "1.5 eV": 29, "2 eV": 28, "3 eV": 19, "5 eV": 12}, "colour_CIELAB": {"L*": 80, "a*": 0, "b*": 2, "C*": 2}, "sunlight_absorbed_by_an_opaque_piece_percent": 43, "daylight_through_a_10_nm_film_percent": 17, "width_of_hyperbolic_range_eV": 0.0, "absorption_of_a_small_sphere_in_water_um2_per_um3": {"400 to 700 nm": 11, "700 to 1350 nm": 4.0}, "mean_interband_ε2_from_800_to_2500_nm": 34}, "ground_state": {"method": "r²SCAN", "program": "dft", "energy_above_hull_meV_per_atom": 5, "magnetic_order": "ferromagnetic"}, "notes_on_the_results": {"notes": ["The free electrons' plasma energy is 3.75 eV (4.1 across c and 2.8 along c). The plasmon is given for light polarised across c, where the crystal conducts best. That polarisation's ε₁ first rises through zero at 0.86 eV, but with an ε₂ of 31 that is too damped to count as a plasmon. The lowest zero that is sharp, or has little loss, is the plasmon at 15.28 eV.", "For light polarised across c, the ε₂ of the transitions between bands is already over 1 at 0.3 eV, the lowest energy that is looked at, so no onset is given. A clear window, in which it stays under 1 just above the plasmon, is looked for only where the plasmon lies under 5 eV.", "At 633 nm, depending on the polarisation, it reflects 55% across c and 60% along c, a contrast of 5 points.", "The absorption of a small sphere of it in water has no strong, clear peak between 0.5 and 5 eV, but rises to 44 μm² per μm³ by 5 eV. The sphere's plasmon needs ε₁ near −3.5 and a small ε₂.", "From 2.21 eV to 3.09 eV, ε₁ is negative for one polarisation and positive for another, and that is the widest of several such stretches. But to count as hyperbolic it has to be larger in size than ε₂ in both, and no such range is 0.05 eV wide. Within that stretch it comes nearest at 2.54 eV, where ε is 3.5 + 20i across c and −3.9 + 23i along c."]}, "run_times": {"this_property": ["r²SCAN single point with independent-particle optics (8 atoms, 784 k-points, 392-point k-mesh for the optics, 111 bands, k·p interpolation between the k-points, spin-polarised): 1.9 min on 4 vCPUs (AMD EPYC)."]}}